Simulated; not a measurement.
{"formula": "CaInSn", "space_group": "P2_1/c", "property": "plasma frequency and Fermi velocity", "method": {"name": "r²SCAN", "program": "The DFT code and BoltzTraP2 26.3.1", "known_error": "In our tests on 28 metals, its plasma frequencies missed the measured ones by 13% in the median and were mostly too high, most of all in the magnets Fe and FeSn, at 1.7 and 2.6 times the measured."}, "notes": ["BoltzTraP2 interpolated the bands from 3474 irreducible k-points. The sums over the Fermi surface are at 300 K, without spin–orbit coupling. The plasma frequency is Drude's, unscreened. All electrons are taken to have one mean free path λ, which isn't calculated. Correlations that make electrons heavier are left out."], "caution": "The crystal's structure or ground state is in some doubt; see the notes after the results.", "structure": {"cell": {"a": 6.265, "b": 7.865, "c": 7.902, "beta": 116.23}, "sites": [["Ca", "4e", 0.2379, 0.2033, 0.3812], ["In", "4e", 0.2277, 0.5874, 0.5451], ["Sn", "4e", 0.3095, 0.5736, 0.2037]], "relaxed_in": "r²SCAN", "starting_structure": "a calculated one from the Alexandria database"}, "values": {"plasma_frequency_eV": 1.72, "rms_fermi_velocity_1e5_m_per_s": 4.23, "resistivity_times_mean_free_path_1e-16_ohm_m2": 80.6, "lowest_plasma_frequency_eV": 1.13, "highest_plasma_frequency_eV": 2.02, "resistivity_times_mean_free_path_along_best_axis_1e-16_ohm_m2": 59.6, "resistivity_times_mean_free_path_along_worst_axis_1e-16_ohm_m2": 174}, "ground_state": {"method": "r²SCAN", "program": "dft", "energy_above_hull_meV_per_atom": 76, "magnetic_order": "none"}, "notes_on_the_results": {"notes": ["The plasma frequency is 2.02 eV at 2° from the normal to the bc plane, 1.86 along b and 1.13 at 2° from c, with a root mean square of 1.72. On their own k-mesh, these sums have 0.18 states per eV and atom at the Fermi level.", "The resistivity times λ is 59.6 × 10⁻¹⁶ Ω m² along b, 68.0 at 4° from the normal to the bc plane and 174 at 4° from c, with a harmonic mean of 80.6.", "The remaining notes are on the crystal's structure and ground state.", "The crystal's relaxation moved far from the starting structure.", "Another structure of this formula, one built by analogy with a form of CaGaSn, in space group P6_3/mmc, lies 59 meV per atom below the crystal."]}, "run_times": {"this_property": ["r²SCAN single point with band energies, 10 runs (12 atoms, 150 k-points): from 13 s (bands at 184 k-points) to 1.8 min (bands at 1,737 k-points) on 16 vCPUs, summing to 6.9 min.", "BoltzTraP2, band interpolation and Boltzmann transport, 4 runs (12 atoms): from 2 s (5 bands, 66 irreducible k-points) to 6 s (6 bands, 1,222 irreducible k-points) on 4 vCPUs (AMD EPYC), summing to 13 s.", "BoltzTraP2, band interpolation and Boltzmann transport (12 atoms, 6 bands, 3,474 irreducible k-points): 30 s on 32 vCPUs (Intel Xeon).", "Together these used 2.1 vCPU-hours."]}}